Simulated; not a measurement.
{"material": "Au(001) on TiO₂(100) (rutile structure)", "family": "metal films on oxides and halides", "design": {"metal": "Au(001)", "substrate": "TiO2(100)"}, "interface": "Au(001) on TiO₂(100) (rutile structure)", "metal_structure": "fcc", "model": "A clean film on a clean face, at 0 K. It is strained to a common cell with at least six of its atoms to a layer, and never to a smaller one or a multiple of that, even where the two lattices match, so it usually meets the face at many different sites. The work of adhesion is the work to part them, or twice the metal's surface energy if that is less. The contact angle follows from it by the Young–Dupré equation.", "method": "r²SCAN+rVV10 with PAW, in the DFT code. The film was then moved to a slab of eight layers, relaxed beforehand in the face's smallest cell. The work to part, the DFT structure and the distances are on those eight layers, and the ceramic's surface energy is on four. Each material's crystal, the ceramic's surface energy, the metal's and an insulator's band edges were calculated once beforehand, and aren't among this design's timed runs. The crystals and edges are from the DFT code, and a surface energy whose method isn't given above is from the DFT code.", "check_against_measurements": {"summary": "The work of adhesion was compared with published wetting, mostly read at second hand (Harding 1970, Ogino 1973, Li 1992, Gladkikh 2015, and others). Nearly all is of liquid drops, whose works were divided by 0.78, the median ratio of the liquids' measured tensions to the calculated surface energies. On 46 pairs, changes were 0.73 J/m² off, against 0.84 for predicting none, but changes of substrate alone were no better than predicting none, and Fe, Co and Ni on silica came out about 1 J/m² too low. So the least change is supported only for a change of metal. A single contact angle, fitted to all pairs, does better, at 0.60. Pairs that reacted in the laboratory were left out, though some are allowed here, such as Ti on MgO. The angle was not scored, and the height and the barrier are unchecked. Three pairs that were found later, on Y₂O₃ and BaTiO₃, were missed by 0.4 to 0.6 J/m², and leave those figures nearly as they are. Only 16 of the listed crystals were compared, so the rest are unchecked, as are films of Sb, Bi and compounds.", "properties": {"work of adhesion": {"bar": "missed, with an error in a change of 0.73 J/m² where at most 0.45 was allowed, and 73% of signs right where 80% were needed", "least_change_taken_as_resolved": "0.8 J/m²"}}, "failed": {"a work of adhesion's change between two substrates": "an error in a change of 0.68 J/m², against a bar of 0.45 and 0.60 for predicting no change"}}, "warnings": ["There is no Hubbard U, and no spin unless the metal is a magnet, so electrons that pass to the oxide's cations are poorly described."], "caution": "Some of these results are doubtful; see the notes after them.", "work_of_adhesion_J_per_m2": 0.48, "work_to_part_J_per_m2": 0.48, "work_to_part_before_sides_relax_J_per_m2": null, "work_to_part_by_PET_MAD_J_per_m2": null, "given_back_as_sides_relax_J_per_m2": null, "contact_angle_degrees": 131, "metal_surface_energy_J_per_m2": 1.39, "ceramic_surface_energy_mean_of_both_faces_J_per_m2": 1.16, "first_layer_above_highest_ceramic_atom_angstrom": 2.4, "first_layer_to_nearest_ceramic_atom": {"Au–O": {"least_angstrom": 2.39, "mean_angstrom": 2.89, "film_atoms": 10, "film_atoms_near_the_least": 3, "near_means_within_angstrom": 0.35}, "Au–Ti": {"least_angstrom": 3.47, "mean_angstrom": 3.76, "film_atoms": 10, "film_atoms_near_the_least": 6, "near_means_within_angstrom": 0.35}}, "in_the_top_angstrom_of_a_cell_of_the_bare_face": "1 O and 1 Ti", "area_angstrom2": 81.2, "film_principal_strains": [-0.0002, -0.0341], "angle_as_laid_between_film_shortest_in_plane_bond_and_face_shortest_repeat_degrees": 19.0, "k_mesh": [3, 3, 1], "electron_barrier_with_HSE06_edges_eV": null, "ceramic_HSE06_gap_on_its_mesh_eV": 3.39, "barrier_range_over_the_middle_atoms_eV": null, "barrier_definition": "The bulk's HSE06 conduction edge, lined up on the electrostatic potential at the slab's middle atoms, less the slab's r²SCAN+rVV10 Fermi level. The range is the span of those atoms' line-ups. That span is between single sites of a thin, relaxed slab, and isn't the mean's error. In 173 test designs the innermost atoms alone moved the mean by at most about 0.25 eV.", "bulk_HSE06_and_r2SCAN_edges_seconds_on_16_CPUs": 7, "structure_relaxed_by_PET_MAD": {"cell_angstrom": [[0.0, 8.855, 0.0], [-9.167, 0.0, 0.0], [0.0, 0.0, 28.693]], "elements": ["O", "O", "O", "O", "O", "O", "Ti", "Ti", "Ti", "Ti", "Ti", "Ti", "O", "O", "O", "O", "O", "O", "O", "O", "O", "O", "O", "O", "Ti", "Ti", "Ti", "Ti", "Ti", "Ti", "O", "O", "O", "O", "O", "O", "O", "O", "O", "O", "O", "O", "Ti", "Ti", "Ti", "Ti", "Ti", "Ti", "O", "O", "O", "O", "O", "O", "O", "O", "O", "O", "O", "O", "Ti", "Ti", "Ti", "Ti", "Ti", "Ti", "O", "O", "O", "O", "O", "O", "Au", "Au", "Au", "Au", "Au", "Au", "Au", "Au", "Au", "Au", "Au", "Au", "Au", "Au", "Au", "Au", "Au", "Au", "Au", "Au", "Au", "Au", "Au", "Au", "Au", "Au", "Au", "Au", "Au", "Au", "Au", "Au", "Au", "Au", "Au", "Au", "Au", "Au", "Au", "Au"], "positions_angstrom": [[-2.968, 0.0, 5.5], [-7.551, 0.0, 5.5], [-2.968, 2.952, 5.5], [-7.551, 2.952, 5.5], [-2.968, 5.904, 5.5], [-7.551, 5.904, 5.5], [-2.47, 1.476, 6.474], [-7.053, 1.476, 6.474], [-2.47, 4.428, 6.474], [-7.053, 4.428, 6.474], [-2.47, 7.38, 6.474], [-7.053, 7.38, 6.474], [-1.281, 8.855, 7.274], [-5.864, 8.855, 7.274], [-1.281, 2.951, 7.274], [-5.864, 2.951, 7.274], [-1.281, 5.903, 7.274], [-5.864, 5.903, 7.274], [-3.66, 1.476, 7.854], [-8.244, 1.476, 7.854], [-3.66, 4.428, 7.854], [-8.244, 4.428, 7.854], [-3.66, 7.38, 7.854], [-8.244, 7.38, 7.854], [-0.134, 0.001, 8.718], [-4.718, 0.001, 8.718], [-0.134, 2.953, 8.718], [-4.718, 2.953, 8.718], [-0.134, 5.904, 8.718], [-4.718, 5.904, 8.718], [-0.897, 1.476, 9.639], [-5.48, 1.476, 9.639], [-0.897, 4.428, 9.639], [-5.48, 4.428, 9.639], [-0.897, 7.38, 9.639], [-5.48, 7.38, 9.639], [-3.188, 0.001, 10.202], [-7.768, 0.0, 10.212], [-3.187, 2.952, 10.205], [-7.768, 2.952, 10.211], [-3.187, 5.902, 10.202], [-7.769, 5.904, 10.212], [-2.394, 1.478, 11.071], [-6.977, 1.481, 11.081], [-2.393, 4.43, 11.07], [-6.979, 4.429, 11.081], [-2.393, 7.382, 11.067], [-6.98, 7.383, 11.077], [-1.319, 8.857, 11.941], [-5.9, 8.854, 11.966], [-1.321, 2.954, 11.946], [-5.898, 2.951, 11.967], [-1.318, 5.904, 11.944], [-5.9, 5.906, 11.964], [-3.519, 1.473, 12.573], [-8.099, 1.48, 12.574], [-3.518, 4.427, 12.573], [-8.099, 4.43, 12.573], [-3.516, 7.378, 12.564], [-8.1, 7.382, 12.576], [-0.136, 8.858, 13.313], [-4.694, 8.854, 13.312], [-0.133, 2.955, 13.313], [-4.704, 2.95, 13.328], [-0.132, 5.91, 13.314], [-4.7, 5.894, 13.313], [-0.674, 1.481, 14.306], [-5.217, 1.469, 14.355], [-0.663, 4.434, 14.317], [-5.223, 4.427, 14.342], [-0.682, 7.385, 14.306], [-5.193, 7.38, 14.354], [-12.188, 10.994, 16.863], [-11.298, 8.353, 16.872], [-10.401, 5.686, 16.898], [-9.444, 11.877, 16.907], [-14.978, 10.149, 16.83], [-14.05, 7.445, 16.835], [-13.111, 4.773, 16.868], [-8.533, 9.217, 16.879], [-16.831, 6.57, 16.853], [-15.903, 12.805, 16.859], [-11.305, 12.768, 18.999], [-10.379, 10.111, 19.001], [-9.463, 7.457, 18.998], [-8.541, 4.802, 19.001], [-14.05, 11.881, 18.985], [-13.145, 9.222, 18.963], [-12.234, 6.574, 18.974], [-16.776, 10.997, 18.983], [-15.863, 8.346, 18.963], [-14.961, 5.694, 18.98], [-12.213, 11.002, 21.143], [-11.296, 8.345, 21.143], [-10.379, 5.688, 21.143], [-9.463, 11.887, 21.143], [-14.963, 10.116, 21.143], [-14.046, 7.46, 21.143], [-13.129, 4.803, 21.143], [-8.546, 9.231, 21.143], [-16.796, 6.574, 21.143], [-15.88, 12.773, 21.143], [-11.296, 12.773, 23.193], [-10.379, 10.116, 23.193], [-9.463, 7.46, 23.193], [-8.546, 4.803, 23.193], [-14.046, 11.887, 23.193], [-13.129, 9.231, 23.193], [-12.213, 6.574, 23.193], [-16.796, 11.002, 23.193], [-15.879, 8.345, 23.193], [-14.963, 5.688, 23.193]]}, "structure_relaxed_by_DFT": {"cell_angstrom": [[0.0, 8.855, 0.0], [-9.167, 0.0, 0.0], [0.0, 0.0, 37.8]], "elements": ["O", "O", "O", "O", "O", "O", "Ti", "Ti", "Ti", "Ti", "Ti", "Ti", "O", "O", "O", "O", "O", "O", "O", "O", "O", "O", "O", "O", "Ti", "Ti", "Ti", "Ti", "Ti", "Ti", "O", "O", "O", "O", "O", "O", "O", "O", "O", "O", "O", "O", "Ti", "Ti", "Ti", "Ti", "Ti", "Ti", "O", "O", "O", "O", "O", "O", "O", "O", "O", "O", "O", "O", "Ti", "Ti", "Ti", "Ti", "Ti", "Ti", "O", "O", "O", "O", "O", "O", "O", "O", "O", "O", "O", "O", "Ti", "Ti", "Ti", "Ti", "Ti", "Ti", "O", "O", "O", "O", "O", "O", "O", "O", "O", "O", "O", "O", "Ti", "Ti", "Ti", "Ti", "Ti", "Ti", "O", "O", "O", "O", "O", "O", "O", "O", "O", "O", "O", "O", "Ti", "Ti", "Ti", "Ti", "Ti", "Ti", "O", "O", "O", "O", "O", "O", "O", "O", "O", "O", "O", "O", "Ti", "Ti", "Ti", "Ti", "Ti", "Ti", "O", "O", "O", "O", "O", "O", "Au", "Au", "Au", "Au", "Au", "Au", "Au", "Au", "Au", "Au", "Au", "Au", "Au", "Au", "Au", "Au", "Au", "Au", "Au", "Au", "Au", "Au", "Au", "Au", "Au", "Au", "Au", "Au", "Au", "Au", "Au", "Au", "Au", "Au", "Au", "Au", "Au", "Au", "Au", "Au"], "positions_angstrom": [[-2.864, 0.012, 5.659], [-7.446, 0.012, 5.658], [-2.864, 2.964, 5.659], [-7.446, 2.964, 5.659], [-2.864, 5.916, 5.659], [-7.446, 5.916, 5.658], [-2.36, 1.488, 6.631], [-6.942, 1.488, 6.63], [-2.36, 4.44, 6.631], [-6.942, 4.44, 6.63], [-2.36, 7.391, 6.631], [-6.942, 7.391, 6.63], [-1.164, 0.012, 7.415], [-5.747, 0.012, 7.415], [-1.164, 2.964, 7.415], [-5.747, 2.964, 7.415], [-1.164, 5.915, 7.415], [-5.747, 5.916, 7.414], [-3.603, 1.49, 17.206], [-8.18, 1.489, 17.208], [-3.603, 4.441, 17.206], [-8.18, 4.442, 17.208], [-3.603, 7.394, 17.207], [-8.18, 7.393, 17.208], [0.011, 0.013, 18.051], [-4.583, 0.014, 18.06], [0.011, 2.966, 18.052], [-4.583, 2.965, 18.059], [0.009, 5.917, 18.053], [-4.582, 5.917, 18.06], [-0.823, 1.49, 18.975], [-5.409, 1.49, 18.983], [-0.823, 4.441, 18.974], [-5.408, 4.442, 18.984], [-0.822, 7.394, 18.974], [-5.408, 7.393, 18.985], [-3.121, 0.016, 19.524], [-7.704, 0.014, 19.54], [-3.122, 2.966, 19.525], [-7.702, 2.966, 19.538], [-3.12, 5.917, 19.522], [-7.704, 5.919, 19.54], [-2.277, 1.49, 20.372], [-6.873, 1.491, 20.399], [-2.281, 4.442, 20.375], [-6.871, 4.441, 20.398], [-2.278, 7.394, 20.374], [-6.873, 7.394, 20.398], [-1.233, 0.017, 21.248], [-5.813, 0.013, 21.273], [-1.233, 2.968, 21.248], [-5.814, 2.967, 21.28], [-1.232, 5.917, 21.246], [-5.816, 5.918, 21.281], [-3.428, 1.491, 21.877], [-8.012, 1.494, 21.885], [-3.43, 4.441, 21.874], [-8.013, 4.443, 21.885], [-3.43, 7.39, 21.865], [-8.011, 7.397, 21.894], [-0.044, 0.015, 22.628], [-4.588, 0.016, 22.61], [-0.041, 2.969, 22.62], [-4.597, 2.964, 22.63], [-0.04, 5.924, 22.622], [-4.596, 5.911, 22.624], [-0.607, 1.497, 23.593], [-5.144, 1.481, 23.633], [-0.608, 4.448, 23.595], [-5.128, 4.441, 23.641], [-0.631, 7.397, 23.582], [-5.115, 7.397, 23.642], [-3.612, 1.488, 12.603], [-8.197, 1.488, 12.604], [-3.612, 4.44, 12.604], [-8.197, 4.44, 12.604], [-3.613, 7.392, 12.603], [-8.197, 7.392, 12.604], [0.007, 0.013, 13.476], [-4.572, 0.013, 13.473], [0.007, 2.965, 13.476], [-4.572, 2.965, 13.472], [0.007, 5.917, 13.476], [-4.573, 5.916, 13.473], [-0.845, 1.488, 14.385], [-5.427, 1.489, 14.385], [-0.845, 4.441, 14.385], [-5.427, 4.44, 14.385], [-0.845, 7.392, 14.385], [-5.427, 7.392, 14.385], [-3.135, 0.013, 14.904], [-7.719, 0.013, 14.903], [-3.135, 2.965, 14.904], [-7.719, 2.965, 14.903], [-3.135, 5.917, 14.904], [-7.718, 5.916, 14.903], [-2.278, 1.49, 15.786], [-6.855, 1.489, 15.778], [-2.278, 4.441, 15.786], [-6.855, 4.442, 15.779], [-2.278, 7.393, 15.786], [-6.855, 7.393, 15.779], [-1.316, 0.013, 16.682], [-5.902, 0.013, 16.682], [-1.316, 2.965, 16.682], [-5.902, 2.965, 16.682], [-1.317, 5.917, 16.683], [-5.902, 5.917, 16.681], [-3.551, 1.488, 8.017], [-8.133, 1.488, 8.016], [-3.551, 4.44, 8.017], [-8.133, 4.44, 8.016], [-3.551, 7.391, 8.017], [-8.133, 7.391, 8.016], [-0.02, 0.012, 8.869], [-4.604, 0.012, 8.87], [-0.02, 2.963, 8.869], [-4.604, 2.963, 8.871], [-0.02, 5.915, 8.869], [-4.604, 5.915, 8.87], [-0.838, 1.488, 9.762], [-5.422, 1.488, 9.763], [-0.838, 4.44, 9.762], [-5.422, 4.44, 9.763], [-0.838, 7.392, 9.762], [-5.422, 7.392, 9.763], [-3.12, 0.012, 10.307], [-7.704, 0.012, 10.308], [-3.12, 2.964, 10.308], [-7.704, 2.964, 10.308], [-3.12, 5.916, 10.307], [-7.704, 5.916, 10.308], [-2.289, 1.488, 11.2], [-6.876, 1.488, 11.203], [-2.29, 4.44, 11.2], [-6.876, 4.44, 11.203], [-2.29, 7.392, 11.2], [-6.876, 7.392, 11.203], [-1.314, 0.012, 12.081], [-5.898, 0.013, 12.083], [-1.314, 2.964, 12.082], [-5.898, 2.964, 12.082], [-1.314, 5.916, 12.081], [-5.898, 5.916, 12.083], [-12.16, 10.981, 26.045], [-11.275, 8.344, 26.036], [-10.38, 5.679, 26.063], [-9.429, 11.865, 26.081], [-14.977, 10.148, 26.005], [-14.023, 7.433, 26.019], [-13.079, 4.755, 26.032], [-8.512, 9.21, 26.044], [-16.811, 6.573, 26.031], [-15.907, 12.806, 26.027], [-11.286, 12.767, 28.139], [-10.361, 10.103, 28.143], [-9.45, 7.452, 28.137], [-8.528, 4.799, 28.141], [-14.038, 11.878, 28.115], [-13.13, 9.221, 28.101], [-12.214, 6.571, 28.111], [-16.76, 10.994, 28.124], [-15.843, 8.343, 28.104], [-14.941, 5.685, 28.113], [-12.199, 10.999, 30.248], [-11.282, 8.343, 30.248], [-10.365, 5.686, 30.248], [-9.449, 11.885, 30.248], [-14.949, 10.114, 30.248], [-14.032, 7.457, 30.248], [-13.115, 4.8, 30.248], [-8.532, 9.228, 30.248], [-16.782, 6.572, 30.248], [-15.865, 12.77, 30.248], [-11.282, 12.77, 32.298], [-10.365, 10.114, 32.298], [-9.449, 7.457, 32.298], [-8.532, 4.801, 32.298], [-14.032, 11.885, 32.298], [-13.115, 9.228, 32.298], [-12.199, 6.572, 32.298], [-16.782, 10.999, 32.298], [-15.865, 8.343, 32.298], [-14.949, 5.686, 32.298]]}, "notes_on_the_results": {"warnings": ["The energies of rutile's (100) slabs converge slowly with their thickness, and no thicker one was tried under this film."], "why_null": "work_to_part_before_sides_relax_J_per_m2, work_to_part_by_PET_MAD_J_per_m2 and given_back_as_sides_relax_J_per_m2 weren't calculated for the slabs that give the work to part. Values of electron_barrier_with_HSE06_edges_eV and barrier_range_over_the_middle_atoms_eV that aren't known to be sound are left out."}, "run_times": ["search of a film's placings with PET-MAD (112 atoms): 37 s on 16 vCPUs (Intel Xeon).", "r²SCAN+rVV10 relaxation of a slab, 5 runs (40 to 112 atoms): 68 to 150 s each on 16 vCPUs (AMD EPYC).", "r²SCAN+rVV10 relaxation of a joined cell (184 atoms): 316 s on 32 vCPUs (AMD EPYC).", "r²SCAN+rVV10 relaxation of a bare slab, 2 runs (144 atoms): 429 to 430 s each on 16 vCPUs (Intel Xeon).", "r²SCAN+rVV10 relaxation of a bare film in the DFT code, 2 runs (40 atoms): 182 to 391 s each on 16 vCPUs (Intel Xeon)."]}